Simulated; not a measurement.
{"formula": "HgBeS2", "space_group": "Pna2_1", "property": "large polarons", "method": {"name": "r²SCAN, by Fröhlich's model and Feynman's solution of it, from the band masses, the Born charges and the vibrations at Γ", "program": "dft", "known_error": "In our tests on six simple semiconductors and halides, the electrons' coupling lay within 20% of the value that follows from measurements in five (listed by Devreese, arXiv:cond-mat/0004497) and was half of it in CuCl (whose measured phonon we took from memory), and holes, edges of d or f bands and compounds of Pb, Bi or Po weren't tested."}, "notes": ["Spin–orbit coupling is left out. Where an edge is made of the levels of Hg, other than s levels, it can change that carrier's mass severalfold, and the other values change with the mass.", "Masses are in electron masses, at the polar phonons' energy from each band edge, and α is the Fröhlich coupling. The model leaves out short-range forces, which can trap a carrier whatever its α.", "The remaining notes are on the crystal's structure and ground state.", "The gap in r²SCAN is typically 20 to 30% too narrow, by our tests."], "structure": {"cell": {"a": 6.446, "b": 7.65, "c": 6.249}, "sites": [["Hg", "4a", 0.0867, 0.1249, 0], ["Be", "4a", 0.0701, 0.6254, 0.0065], ["S", "4a", 0.0507, 0.5936, 0.6683], ["S", "4a", 0.1122, 0.1553, 0.5956]], "relaxed_in": "r²SCAN", "starting_structure": "a calculated one from the Alexandria database"}, "values": {"electron_frohlich_coupling": 0.871, "electron_polaron_binding_meV": 26, "electron_polaron_mass_m_e": 0.3, "hole_frohlich_coupling": 1.61, "hole_polaron_binding_meV": 49, "hole_polaron_mass_m_e": 1.3, "mean_longitudinal_polar_phonon_meV": 30}, "ground_state": {"method": "r²SCAN", "program": "dft", "energy_above_hull_meV_per_atom": 44, "magnetic_order": "none"}, "notes_on_the_results": {"notes": ["ε∞ is 6.55 and ε₀ is 13.0, and 1/ε∞ − 1/ε₀, as a mean over directions, is 0.0757. The longitudinal polar modes that screen most lie between 15 and 71 meV. One mean stands for them only roughly.", "Electrons, at Γ: the conductivity mass is 0.26, and α uses ⟨√m⟩² = 0.25. Summed over the polar modes, α is 0.87, and with a mean phonon of 30 meV the length √(ħ/2mω) is 22.5 Å. The polaron is bound by 26.3 meV, and its mass is 0.30.", "Holes, at Γ: the conductivity mass is 0.91, and α uses ⟨√m⟩² = 0.89, over 2 bands. Summed over the polar modes, α is 1.61, and with a mean phonon of 30 meV the length √(ħ/2mω) is 12.0 Å. The polaron is bound by 49.2 meV, and its mass is 1.3. With the band's anisotropy, the coupling adds to the polaron's mass, to first order, as α = 2.04 would in a round band. The bands' mixing, which is left out, would make the polaron heavier. By direction and band, the masses run from about 0.21 to 1.9 or more, so one mass stands for them only roughly.", "Each band within 0.12 eV of an edge is calculated out to 0.4 Å⁻¹ from it, and interpolated smoothly between the calculated directions. The conductivity mass is from the carriers' mean squared speed in those bands, by Boltzmann's weights. Their kT is set to two fifths of the phonons' energy, so that a parabolic band's current would be carried at that energy.", "For the coupling and the range of masses, a band is taken as a parabola in each direction, which understates α and the polaron's mass where it flattens further out. Where it doesn't reach the phonons' energy, the parabola is fitted where it comes nearest to that, and is rough. In the coupling, a split-off band counts by its Boltzmann factor at 300 K, or is left out if it's over 0.04 eV away and flat in some direction. A polaron's mass is the conductivity mass times the factor that Feynman's whole solution gives for the ellipsoid that best fits its band."]}, "run_times": {"this_property": ["r²SCAN DFPT Γ-point phonons, permittivity and Born charges with their ground state (16 atoms, 54 k-points, further k-points of its own for the field's response): 54 s on 16 vCPUs (AMD EPYC).", "r²SCAN single point with band energies (16 atoms, 36 k-points, bands at 56 k-points): 11 s on 16 vCPUs (AMD EPYC).", "Together these used 17 vCPU-minutes."]}}